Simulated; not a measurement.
{"formula": "CaMg6Zn6", "space_group": "Immm", "property": "Bader charges", "method": {"name": "r²SCAN, with Bader's analysis of the density", "program": "our DFT code", "known_error": "In our tests on over 100 crystals, our DFT code's and VASP's mean charges of an element differed by 0.01 e in the median, and by about 0.3 e at most, in perchlorates, where our DFT code's match a calculation with all the electrons."}, "notes": ["Sites are numbered by element in the order of the structure's list, and are given only where an element's atoms differ by 0.05 e or more.", "A Bader charge is not an oxidation state: in a salt it's usually smaller, and in an alloy it also counts how the atoms share the space.", "Our own script averages the atoms' charges, and gives any maximum of the density on a bond between two like atoms of a non-metal or metalloid to those atoms.", "Electrons between the atoms, as in an electride, count as an atom's unless the density has a maximum there."], "structure": {"cell": {"a": 5.357, "b": 9.441, "c": 9.562}, "sites": [["Ca", "2a", 0, 0, 0], ["Mg", "4g", 0, 0.3484, 0], ["Mg", "4h", 0, 0.305, 0.5], ["Mg", "4i", 0, 0, 0.3456], ["Zn", "4j", 0.5, 0, 0.2252], ["Zn", "8k", 0.25, 0.25, 0.25]], "relaxed_in": "r²SCAN", "starting_structure": "a calculated one from the Alexandria database"}, "values": {"mean_charges_e": {"Ca": 1.27, "Mg": 1.34, "Zn": -1.47}, "charges_of_unlike_sites_e": {"Mg1": 1.33, "Mg2": 1.37, "Mg3": 1.32, "Zn1": -1.31, "Zn2": -1.55}, "mean_basin_volumes_Å3": {"Ca": 15.5, "Mg": 8.4, "Zn": 28.5}, "electrons_outside_the_atoms_per_formula_unit": 0.49}, "ground_state": {"method": "r²SCAN", "program": "our DFT code", "energy_above_hull_meV_per_atom": 10, "magnetic_order": "none"}, "notes_on_the_results": {"notes": ["The density has maxima away from the nuclei, whose 0.49 electrons per formula unit belong to no atom.", "The basins leave out 2% of the cell, where the density is under 0.001 electrons per bohr³ or belongs to no atom."]}, "run_times": {"this_property": ["Our DFT code, r²SCAN single point with Bader charges (13 atoms, 360 k-points): 18 s on 16 vCPUs (AMD EPYC)."]}}